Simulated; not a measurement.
{"film": "Ru", "face": "Ru(0001)", "precursor": "Ru(acac)2(CO)2", "co_reactants": ["O2", "H2"], "abbreviations": {"Hacac": "acetylacetone (enol), C5H8O2", "acac": "acetylacetonate, C5H7O2"}, "about": "A calculated cycle of thermal atomic layer deposition (ALD), in growth on one face of the film itself, so it says nothing of nucleation on another material. Its values are calculated, and use a measurement only where they say so. The precursor and the process may never have been tried, and volatility wasn't calculated. * marks an adsorbed species, (g) a gas and (s) a solid. Formulas show which atoms are joined, and no multiple bonds.", "caveat": "In rev-vdW-DF2's tests of this slab with Cl, CO and an adatom, a finer k-mesh than the energies' moved an energy of adsorption by up to 0.01 eV (0.5%), a wider cell (where the site was the same) by 0.01 eV (0.6%), and more held layers by 0.07 eV (3.3%), where the percentages are of those energies' mean size.", "series": ["Thermal ALD on Ru(0001) with O2 and then H2, in which the metal's precursor changes", "Thermal ALD on Ru(0001) from Ru(acac)2(CO)2, in which the co-reactant changes", "Thermal ALD from Ru(acac)2(CO)2 and O2 and then H2, in which the film or its face changes"], "conditions": "Ru(acac)2(CO)2 at 10 Pa for 2 s, then O2 at 100 Pa for 10 s, then H2 at 100 Pa for 10 s, each followed by 5 s in vacuum.", "method": {"slab": "The slab was cut from the crystal at rev-vdW-DF2's lattice (a = 2.711, c = 4.276 Å), and is 6.4 Å thick, with its lowest 50% of atoms held.", "dft": "Plane-wave PAW DFT in our DFT code. Each adsorbed fragment and each step was calculated alone on a slab about 11 to 14 Å wide. Learned potentials proposed poses and paths, and rev-vdW-DF2 gave the structures and the adsorbates' harmonic vibrations. r²SCAN+rVV10, optB88-vdW and RPBE are single points on those. optB88-vdW is close kin to rev-vdW-DF2, so their agreement shows little. RPBE has no dispersion, and can leave a molecule unbound on those structures, which acts as a false barrier to its landing, so its kinetics means little for bulky precursors.", "network": "The steps were listed by rule: the loss of each ligand, the scissions of small fragments, chosen transfers of H and of ligands, and the ways to volatile products. A step outside that list may be faster. A metal complex or silane that any of our cycles doses is taken only in the pose in which it lands, even where a step makes it on the face. Some have a form that is lower by 0.2 to about 2 eV, so such a step can be far too slow. A larger ligand breaks down only by the one or two routes that a rough search with the learned potential PET-MAD found easiest, and takes H in one order. That choice matters: for one Ru precursor, adding other cycles' carbon fragments cut the growth 7 to 600 times, and the precursor's own deposition thousands of times.", "rates": "Harmonic transition-state theory, on the adsorbates' own modes less a saddle's lowest, with those under 50 cm⁻¹ raised to that, and ideal gases with their full entropy. There's no tunnelling, and equivalent paths count once. Diffusion and a molecule's landing in its adsorbed state are assumed to have no barrier. An atom joins or leaves a solid, with no barrier, as a bare adatom. On a flat face a lone one usually lies well above the solid, so the last ligand may leave more easily at a real step or island. A metal atom can also do so with one of the face's O, as at a kink, and in a further run with one halogen. Either can give etching, which may or may not be real. Where DFT's layers of a compound film's own elements, or of Al or Zn, gather into islands, atoms also pass straight between those and the solids, which can speed etching as well as growth, though a step's values are a lone adatom's. Other atoms first have to leave theirs.", "simulation": "Our own mean-field rate equations, with 15 sites a nm² and nothing fitted to measurements, ran from the clean face for up to 100 cycles. Residues can go on building up for thousands, so even a growth that isn't marked as still changing may later fall, or stop. By-products never return, one with a metal, Si or B but no C or H leaves no faster than its vapour pressure in that functional allows (where it isn't also a reactant, and the calculated solids and 100 Pa of O2 can make it up; RPBE's is often many powers of ten above the others', and can give false etching), and the face keeps its structure. In a cycle, residues stay on top and block the face, and a solid that their chemical potentials favour is only noted. The precursor was also run by itself, on the steps that all its cycles on this face share, and once more with its metal's carbides, nitrides, oxides and phosphides free to grow and one atomic layer of the film within reach. Any carbon of its own can also become graphite, with no barrier, in a third such run, and in no other. In those three its own O, and its N except on a nitride, are crowded as its other fragments are. No other solid has a surface of its own, so the model can miss the growth of an oxide that ends a real window. The cycles ended sooner only where they repeated exactly, or were very slow to integrate. Any others are marked as still changing if their deposit varied by over 5% plus 0.005 atoms a nm² in the last 30, unless they swing. A swing's mean can depend on the time steps. Bare foreign adatoms that are under 1e-20 a site name no solid, unless the face also holds islands of them, or bare carbon chains.", "crowding": "A fragment's binding weakens as in DFT's layers of it, or of one with the same two or more atoms other than H, and steeply beyond the densest, which a small cell can make too sharp for a large ligand. Any other, and NH3, is raised by the layer's spreading pressure times its van der Waals footprint, and if it's volatile by at most its binding. Any attraction in DFT's layers is left out, unless single atoms gather into islands. A gas with a calculated vapour pressure counts as volatile above 1e-4 Pa, a sharp switch that can itself start or stop the growth. Only this cycle's own layers lend their curves, so another cycle on this face may crowd the same fragment differently. A molecule that may lie on top of the layer takes almost no room, so one that evaporates slowly can pile up past a layer. A metal complex's saddle is raised as its reactants are, and any other by the mean of its two sides. There are no hydrogen bonds between unlike species, so NH3 and H2O are hindered too much. In 5678 of our rev-vdW-DF2 calculations of a fragment or a saddle in a layer of another, made after this rule was chosen, the mean rise was 0.52 eV, and 0.80 eV by this rule, whose mean error was 0.50 eV (77% of the rises' mean size). 40% of those layers were of O, CO, Cl or F, and 75% on pure metals. A full layer can jam, since a step's products need their whole size in it, which can give a false lack of growth. Growth can be very sensitive to those sizes: making one residue 7% smaller cut one cycle's a hundredfold, and giving fragments that differ only in H their own sizes, in place of one, moved some onsets by over 200 K, in several functionals alike. The model also assumes that H crowds only H, that bare metal atoms crowd only each other, that a co-reactant's own O, N, halogen, Si, B, Al or Zn species crowd only each other (but for O beside a halide or oxide precursor), and that all the rest crowd each other. In DFT's layers those groups do crowd each other. The assumption stands in for a real layer's defects and for reactions on top of it, so the groups' amounts can add up to more than a real face holds. One further run has a single group. Where a layer was calculated in two cells, and its lone fragment binds more strongly in the wider one than in the narrower, that gain is left out, as is any smaller repulsion."}, "checks_against_measurements": ["This model missed our pass mark against published processes (70% of each outcome right, and temperatures within 50 K, better than guessing their median and 75% in order). So did an earlier version, whose cases guided its changes. It ran at its own doses, on flat faces, and is fitted to no case, but wasn't built blind to any. Growth counted, self-limited or not, at any temperature that the paper tried, unless one foreign solid stayed favoured. The figures are rev-vdW-DF2's. Its new cases are too few for a pass. Of 6 processes that grew the metal, it grew it in 3, but all of those are just old cases with one more dose. In 6 that grew an oxide or a nitride, it grew no metal, but nothing else either. For 7 precursors, its temperatures of decomposition were a mean 219 K from the published ones (42% of the absolute temperature; +162 K with its sign), or 120 K (23%; +40 K) if their carbon can become graphite, against 85 K for guessing their median. Many of the published ones are only upper bounds, and one is disputed. On the old cases, which are no test of the changes, it grew the metal in 19 of the 24 that did (RPBE in 4, and rev-vdW-DF2 in 2 if every adsorbate crowds every other), and wrongly in 3 of the 11 that didn't. It was off by 78 K (16%; +58 K) in 18 lowest reported temperatures of growth, against 47 K for guessing, and by 267 K (50%; +255 K) in 8 of decomposition, or 126 K (24%; +37 K) with graphite, against 86 K. Temperatures outside 50 to 650 °C count as those ends, and without graphite 9 of the 15 precursors didn't decompose below 650 °C. Most of the processes that grew the metal burn the ligands of Ru, Rh or Ir, and none confirms the model's growth from a chloride, or of a silicide or an aluminide.", "Against the tabulated enthalpies of 26 whole reactions of 12 precursors (halides, carbonyls and RuO₄), for each molecule of precursor, the mean absolute error was 1.57 eV (47% of the mean size) in rev-vdW-DF2, 1.59 (47%) in r²SCAN+rVV10, 1.94 (57%) in optB88-vdW and 1.76 (52%) in RPBE. Every one was too far uphill in every method, so the methods' spread doesn't show this error. VASP repeated three of them in all but RPBE, and was a further 0.05 to 0.36 eV uphill (2% to 13% of the error). In rev-vdW-DF2, 93 differences between them of over 0.3 eV (5.1 on average) were 15% off, and 95% had the right sign. So rev-vdW-DF2 missed our pass mark (0.5 eV and 15%). For 3 that burn two precursors' ligands, the mean absolute error was 5.53 eV (8.9% of the mean size) in rev-vdW-DF2, 4.46 (7.1%) in r²SCAN+rVV10, 5.67 (9.1%) in optB88-vdW and 4.88 (7.8%) in RPBE. So rev-vdW-DF2 missed our pass mark (the same).", "Against 15 barriers of small molecules on Ru, Rh, Ir and NiAl, derived from measurements (three are those of functionals that match molecular beams, one of them RPBE), the mean absolute error was 0.41 eV (46% of the mean size) in rev-vdW-DF2, 0.50 (55%) in r²SCAN+rVV10, 0.35 (39%) in optB88-vdW and 0.16 (18%) in RPBE. On average rev-vdW-DF2 put the 7 from the gas 0.56 eV (77%) too low, the 5 splittings on the surface 0.29 eV (31%) too low and the 3 recombinations 0.28 eV (22%) too high. In rev-vdW-DF2, 29 differences between them of over 0.2 eV (0.87 on average) were 58% off, and 86% had the right sign. So rev-vdW-DF2 missed our pass mark (0.2 eV and 25%, with differences under 50% off and 85% right in sign). RPBE met it. Trends between faces are barely tested. No measured case had a halogen, a precursor or a large ligand, or was on Mo or a silicide.", "Against 9 binding energies of H, O and small molecules on Ru, Rh and Ir, derived from measurements, the mean absolute error was 0.33 eV (29% of the mean size) in rev-vdW-DF2, 0.49 (43%) in r²SCAN+rVV10, 0.33 (29%) in optB88-vdW and 0.29 (25%) in RPBE. In rev-vdW-DF2, all of them were too strong. RPBE's error is mostly that of NH₃ and two alkanes, which it binds too weakly or not at all. In rev-vdW-DF2, 7 differences between them of over 0.2 eV (0.61 on average) were 25% off, and 100% had the right sign. So rev-vdW-DF2 missed our pass mark (0.2 eV and 25%, with differences under 50% off and 85% right in sign). Trends between faces are barely tested. No measured case had a halogen, a precursor or a large ligand, or was on Mo or a compound."], "this_network": {"fragments": 72, "steps": {"with a saddle": 131, "with no saddle on their lowest proposed path": 4, "with an estimated top": 4}, "layers": 11}, "how_steps_are_given": "Each functional's list is the reaction energy and the barrier (electronic, in eV), and log10 of the rate constant per second at 200, 300 and 400 °C. All are for the bare face, and count from reactants that lie apart, so crowding changes them. A rate is the constant times each reactant's coverage, and a landing's is for one site at its dose's pressure. The bonds and the prefactor are rev-vdW-DF2's, and the prefactor goes with the electronic barrier at 300 °C. The lists of fastest steps rank only scissions, chosen transfers and desorption, and not additions or most other reverse steps, which may be faster.", "cycle": {"simulation": "rev-vdW-DF2's at 250 °C", "outcome": "self-limited growth", "its last cycle's balance for each Ru atom, to two figures, without traces but with side reactions, which an endless supply of gas can make huge": "Ru(acac)2(CO)2(g) + 9.8 O2(g) → Ru(s) + 7.3 CO2(g) + 4.7 CO(g) + 0.73 H2(g) + 6.3 H2O(g)", "route": "One closed route along that cycle's net flows, for one unit of Ru. Others run beside it, so its net reaction needn't be the balance. On balance this route takes up no H2.", "net": {"reaction": "Ru(acac)2(CO)2(g) + 25/2 O2(g) → Ru(s) + 12 CO2(g) + 7 H2O(g)", "electronic energy, and free energy at 200, 300 and 400 °C with each gas at 1 bar, in eV": {"rev-vdW-DF2": [-51.24, -54.41, -55.1, -55.79], "r²SCAN+rVV10": [-50.41, -53.57, -54.26, -54.95], "optB88-vdW": [-50.94, -54.11, -54.8, -55.49], "RPBE": [-51.25, -54.42, -55.11, -55.8]}, "agreement": "The functionals agree on the sign at 300 °C, where they differ by up to 0.85 eV, or 2% of its mean size.", "by_other_methods": {"about": "Enthalpy at 298 K, partly from measurement. The gases and the solid's free atoms are in each method, in Gaussians, with rev-vdW-DF2's vibrations. The atoms condense by their elements' measured enthalpies of sublimation (CRC Handbook, 2000), and a compound forms from its elements in rev-vdW-DF2. It has no spin–orbit coupling, whose lowering of a heavy atom would put deposition further downhill. No rate or simulation uses it. Against the tabulated enthalpies of 12 reductions of gaseous halides and oxides by H₂, the mean absolute error was 0.46 eV (20% of the mean size) in ωB97M-V, 0.55 (23%) in ωB97M(2) and 0.35 (15%) in CCSD(T). So ωB97M-V missed our pass mark (0.5 eV and 15%). On the 26 reactions by which the slabs' methods were checked, the mean absolute error was 0.72 eV (21% of the mean size) in ωB97M-V, 0.85 (25%) in ωB97M(2) and 0.32 (9.4%) in CCSD(T). On the 3 that burn ligands, the mean absolute error was 1.68 eV (2.7% of the mean size) in ωB97M-V, 1.68 (2.7%) in ωB97M(2) and 0.32 (2.1%) in CCSD(T) (on the 1 that gave a value). No scored case had Rh or Ir.", "enthalpy_at_25_°C_eV": {"CCSD(T)": -54.86, "ωB97M-V": -54.04, "ωB97M(2)": -53.78}}}, "doses": [{"dose": "Ru(acac)2(CO)2", "sum": "Ru(acac)2(CO)2(g) → Ru(s) + 4 CCO* + 6 H2(g) + 2 CO* + 2 CH*", "steps": [{"step": "Ru(acac)2(CO)2(g) → Ru(acac)2(CO)2*", "rev-vdW-DF2": [-2.88, 0.0, 3.6, 3.6, 3.6], "r²SCAN+rVV10": [-3.7, 0.0, 3.6, 3.6, 3.6], "optB88-vdW": [-2.76, 0.0, 3.6, 3.6, 3.6], "RPBE": [0.52, 0.52, -9.6, -8.7, -8.1]}, {"step": "Ru(acac)2(CO)2* → Ru(CH3C(O)CHC(CH2)O)(acac)(CO)2* + H*", "rev-vdW-DF2": [-1.63, 0.04, 13.0, 13.1, 13.1], "r²SCAN+rVV10": [-1.8, 0.05, 13.0, 13.1, 13.1], "optB88-vdW": [-1.52, 0.07, 13.0, 13.0, 13.0], "RPBE": [-0.78, 0.06, 13.0, 13.0, 13.1], "bonds_at_the_saddle": "C–H 1.41 Å", "log10_prefactor": 13.4}, {"step": "Ru(CH3C(O)CHC(CH2)O)(acac)(CO)2* → Ru(acac)(CO)2* + CH3C(O)CHC(CH2)O*", "note": "Its lowest proposed path had no saddle. Any further barrier is the height of a pose on that path over the lowest one.", "rev-vdW-DF2": [-0.63, 0.51, 7.4, 8.4, 9.0], "r²SCAN+rVV10": [-0.58, 0.58, 6.7, 7.7, 8.5], "optB88-vdW": [-0.45, 0.52, 7.3, 8.3, 8.9], "RPBE": [-0.52, 0.57, 6.7, 7.8, 8.5], "log10_prefactor": 12.8}, {"step": "Ru(acac)(CO)2* → Ru(acac)(CO)* + CO*", "rev-vdW-DF2": [0.14, 0.37, 10.6, 11.3, 11.9], "r²SCAN+rVV10": [0.18, 0.37, 10.5, 11.3, 11.8], "optB88-vdW": [-0.04, 0.27, 11.5, 12.1, 12.5], "RPBE": [-0.89, 0.07, 13.0, 13.1, 13.1], "bonds_at_the_saddle": "Ru–C 2.89 Å", "log10_prefactor": 14.5}, {"step": "Ru(acac)(CO)* → Ru(acac)* + CO*", "rev-vdW-DF2": [0.16, 0.18, 10.5, 10.7, 10.9], "r²SCAN+rVV10": [0.18, 0.18, 11.6, 11.6, 11.6], "optB88-vdW": [0.14, 0.27, 9.5, 9.9, 10.2], "RPBE": [0.0, 0.83, 3.6, 5.0, 6.0], "bonds_at_the_saddle": "Ru–C 2.34 Å", "log10_prefactor": 12.3}, {"step": "Ru(acac)* → Ru(CH3C(O)CHC(CH2)O)* + H*", "rev-vdW-DF2": [-0.72, 0.23, 10.7, 10.9, 11.0], "r²SCAN+rVV10": [-0.91, 0.08, 12.4, 12.2, 12.1], "optB88-vdW": [-0.56, 0.43, 8.6, 9.2, 9.5], "RPBE": [0.11, 1.06, 1.9, 3.6, 4.8], "bonds_at_the_saddle": "C–H 1.39 Å", "log10_prefactor": 12.9}, {"step": "Ru(CH3C(O)CHC(CH2)O)* → Ru* + CH3C(O)CHC(CH2)O*", "rev-vdW-DF2": [-0.05, 0.51, 7.1, 8.0, 8.7], "r²SCAN+rVV10": [-0.1, 0.51, 7.1, 8.0, 8.7], "optB88-vdW": [0.04, 0.51, 7.1, 8.0, 8.7], "RPBE": [0.18, 0.55, 6.7, 7.7, 8.4], "bonds_at_the_saddle": "Ru–O 2.33 Å", "log10_prefactor": 12.5}, {"step": "CH3C(O)CHC(CH2)O* → CH2C(O)CHC(CH2)O* + H*", "times": "2", "rev-vdW-DF2": [-0.6, 0.17, 11.9, 12.1, 12.2], "r²SCAN+rVV10": [-0.65, 0.18, 11.8, 12.0, 12.1], "optB88-vdW": [-0.53, 0.25, 11.0, 11.3, 11.5], "RPBE": [-0.47, 0.27, 10.9, 11.2, 11.4], "bonds_at_the_saddle": "C–H 1.44 Å", "log10_prefactor": 13.5}, {"step": "CH2C(O)CHC(CH2)O* → CH2C(O)CHC(CH)O* + H*", "times": "2", "rev-vdW-DF2": [0.43, 0.96, 4.6, 6.2, 7.2], "r²SCAN+rVV10": [0.42, 0.98, 4.4, 6.0, 7.1], "optB88-vdW": [0.56, 1.09, 3.3, 5.0, 6.3], "RPBE": [0.59, 1.13, 2.9, 4.7, 6.0], "bonds_at_the_saddle": "C–H 1.65 Å", "log10_prefactor": 14.6}, {"step": "CH2C(O)CHC(CH)O* → CH2C(O)CHC(C)O* + H*", "times": "2", "rev-vdW-DF2": [-0.2, 0.45, 9.4, 10.1, 10.6], "r²SCAN+rVV10": [-0.29, 0.41, 9.9, 10.5, 10.9], "optB88-vdW": [-0.16, 0.5, 8.9, 9.7, 10.2], "RPBE": [-0.2, 0.45, 9.4, 10.1, 10.5], "bonds_at_the_saddle": "C–H 1.62 Å", "log10_prefactor": 14.0}, {"step": "CH2C(O)CHC(C)O* → CH2C(CH)O* + CCO*", "times": "2", "rev-vdW-DF2": [0.13, 0.92, 5.1, 6.7, 7.9], "r²SCAN+rVV10": [0.21, 1.06, 3.6, 5.5, 6.9], "optB88-vdW": [0.12, 0.91, 5.2, 6.8, 8.0], "RPBE": [-0.25, 0.66, 7.9, 9.1, 9.9], "bonds_at_the_saddle": "C–C 1.93 Å", "log10_prefactor": 14.9}, {"step": "CH2C(CH)O* → CH2C(C)O* + H*", "times": "2", "rev-vdW-DF2": [-0.27, 0.37, 10.2, 10.7, 11.1], "r²SCAN+rVV10": [-0.33, 0.36, 10.3, 10.8, 11.2], "optB88-vdW": [-0.23, 0.41, 9.7, 10.3, 10.8], "RPBE": [-0.22, 0.41, 9.7, 10.3, 10.8], "bonds_at_the_saddle": "C–H 1.61 Å", "log10_prefactor": 14.0}, {"step": "CH2C(C)O* → CCO* + CH2*", "times": "2", "rev-vdW-DF2": [-0.27, 0.54, 8.8, 9.7, 10.3], "r²SCAN+rVV10": [-0.24, 0.63, 7.9, 9.0, 9.7], "optB88-vdW": [-0.24, 0.61, 8.1, 9.1, 9.8], "RPBE": [-0.49, 0.41, 10.3, 10.9, 11.3], "bonds_at_the_saddle": "C–C 1.91 Å", "log10_prefactor": 14.5}, {"step": "CH2* → CH* + H*", "times": "2", "rev-vdW-DF2": [-0.59, 0.07, 12.9, 12.9, 13.0], "r²SCAN+rVV10": [-0.65, 0.06, 13.0, 13.0, 13.0], "optB88-vdW": [-0.57, 0.08, 12.7, 12.8, 12.8], "RPBE": [-0.55, 0.07, 12.8, 12.9, 12.9], "bonds_at_the_saddle": "C–H 1.50 Å", "log10_prefactor": 13.5}, {"step": "2 H* → H2*, with no saddle by assumption", "times": "6", "note": "Many starts of H2* fell apart as they relaxed on the learned potential PET-MAD, so the simulation lets it split and rejoin with no saddle, beside any path that has one. DFT didn't test that.", "reaction_energy_eV": {"rev-vdW-DF2": 0.71, "r²SCAN+rVV10": 0.77, "optB88-vdW": 0.67, "RPBE": 0.66}}, {"step": "H2* → H2(g)", "times": "6", "rev-vdW-DF2": [0.52, 0.52, 9.1, 9.9, 10.5], "r²SCAN+rVV10": [0.69, 0.69, 7.3, 8.5, 9.3], "optB88-vdW": [0.44, 0.44, 9.9, 10.6, 11.1], "RPBE": [0.28, 0.28, 11.6, 12.0, 12.3], "log10_prefactor": 14.5}, {"step": "Ru* → Ru(s)", "reaction_energy_eV": {"rev-vdW-DF2": -1.34, "r²SCAN+rVV10": -1.37, "optB88-vdW": -1.26, "RPBE": -1.24}}]}, {"dose": "O2", "sum": "4 CCO* + 25/2 O2(g) + 2 CO* + 2 CH* → 12 CO2(g) + H2(g) + 7 O*", "steps": [{"step": "CCO* → CO* + C*", "times": "4", "rev-vdW-DF2": [-0.63, 0.38, 9.0, 9.6, 10.0], "r²SCAN+rVV10": [-0.81, 0.31, 9.7, 10.2, 10.6], "optB88-vdW": [-0.62, 0.43, 8.4, 9.2, 9.7], "RPBE": [-0.59, 0.44, 8.4, 9.1, 9.6], "bonds_at_the_saddle": "C–C 1.76 Å", "log10_prefactor": 13.0}, {"step": "O2(g) → O2*", "times": "25/2", "rev-vdW-DF2": [-1.0, 0.0, 5.2, 5.1, 5.1], "r²SCAN+rVV10": [-0.82, 0.0, 5.2, 5.1, 5.1], "optB88-vdW": [-1.02, 0.0, 5.2, 5.1, 5.1], "RPBE": [-0.36, 0.0, 5.2, 5.0, 4.7]}, {"step": "O2* → 2 O*, with no saddle by assumption", "times": "25/2", "note": "Many starts of O2* fell apart as they relaxed on the learned potential PET-MAD, so the simulation lets it split and rejoin with no saddle, beside any path that has one. DFT didn't test that.", "reaction_energy_eV": {"rev-vdW-DF2": -5.12, "r²SCAN+rVV10": -5.59, "optB88-vdW": -5.11, "RPBE": -4.73}}, {"step": "CH* → C* + H*", "times": "2", "rev-vdW-DF2": [0.05, 0.84, 5.2, 6.6, 7.6], "r²SCAN+rVV10": [-0.04, 0.82, 5.4, 6.8, 7.8], "optB88-vdW": [0.11, 0.9, 4.6, 6.1, 7.2], "RPBE": [0.12, 0.9, 4.7, 6.2, 7.2], "bonds_at_the_saddle": "C–H 1.62 Å", "log10_prefactor": 14.1}, {"step": "C* + O* → CO*", "times": "6", "rev-vdW-DF2": [0.25, 2.28, -10.4, -6.1, -3.2], "r²SCAN+rVV10": [0.44, 2.51, -12.7, -8.1, -4.8], "optB88-vdW": [0.18, 2.3, -10.6, -6.3, -3.3], "RPBE": [-0.21, 2.21, -9.6, -5.5, -2.6], "bonds_at_the_saddle": "C–O 1.77 Å", "log10_prefactor": 13.9}, {"step": "CO* + O* → CO2*", "times": "12", "rev-vdW-DF2": [1.39, 1.67, -4.9, -1.8, 0.4], "r²SCAN+rVV10": [1.45, 1.85, -6.7, -3.3, -0.9], "optB88-vdW": [1.46, 1.68, -5.0, -1.9, 0.3], "RPBE": [1.5, 1.68, -4.9, -1.8, 0.3], "bonds_at_the_saddle": "O–C 1.69 Å", "log10_prefactor": 12.9}, {"step": "CO2* → CO2(g)", "times": "12", "rev-vdW-DF2": [0.5, 0.5, 10.9, 11.8, 12.4], "r²SCAN+rVV10": [0.74, 0.74, 8.3, 9.7, 10.6], "optB88-vdW": [0.45, 0.45, 11.4, 12.2, 12.8], "RPBE": [-0.37, 0.0, 13.0, 13.1, 13.1], "log10_prefactor": 16.2}, {"step": "2 H* → H2*, with no saddle by assumption", "values": "as above"}, {"step": "H2* → H2(g)", "values": "as above"}]}, {"dose": "H2", "sum": "7 H2(g) + 7 O* → 7 H2O(g)", "steps": [{"step": "H2(g) → H2*", "times": "7", "rev-vdW-DF2": [-0.52, 0.0, 5.8, 5.7, 5.7], "r²SCAN+rVV10": [-0.69, 0.0, 5.8, 5.7, 5.7], "optB88-vdW": [-0.44, 0.0, 5.8, 5.7, 5.7], "RPBE": [-0.28, 0.0, 5.8, 5.7, 5.7]}, {"step": "H2* → 2 H*, with no saddle by assumption", "times": "7", "note": "Many starts of H2* fell apart as they relaxed on the learned potential PET-MAD, so the simulation lets it split and rejoin with no saddle, beside any path that has one. DFT didn't test that.", "reaction_energy_eV": {"rev-vdW-DF2": -0.71, "r²SCAN+rVV10": -0.77, "optB88-vdW": -0.67, "RPBE": -0.66}}, {"step": "H* + O* → OH*", "times": "14", "rev-vdW-DF2": [0.73, 1.64, -3.7, -0.7, 1.5], "r²SCAN+rVV10": [0.81, 1.77, -5.1, -1.8, 0.5], "optB88-vdW": [0.7, 1.64, -3.7, -0.7, 1.5], "RPBE": [0.67, 1.62, -3.5, -0.5, 1.6], "bonds_at_the_saddle": "O–H 1.33 Å", "log10_prefactor": 13.8}, {"step": "2 OH* → H2O* + O*", "times": "7", "rev-vdW-DF2": [-0.2, 0.33, 9.9, 10.3, 10.6], "r²SCAN+rVV10": [-0.18, 0.43, 8.9, 9.5, 10.0], "optB88-vdW": [-0.21, 0.33, 9.9, 10.4, 10.7], "RPBE": [-0.39, 0.18, 11.5, 11.7, 11.8], "bonds_at_the_saddle": "O–H 1.30 Å, H–O 1.16 Å", "log10_prefactor": 13.3}, {"step": "H2O* → H2O(g)", "times": "7", "rev-vdW-DF2": [0.61, 0.61, 9.0, 9.9, 10.6], "r²SCAN+rVV10": [0.74, 0.74, 7.6, 8.8, 9.6], "optB88-vdW": [0.61, 0.61, 9.0, 10.0, 10.6], "RPBE": [0.17, 0.17, 13.0, 13.1, 13.1], "log10_prefactor": 15.3}]}]}, "competing_reactions": {"fastest_steps_of_each_reactant_and_ligand": {"Ru(acac)2(CO)2*": [{"step": "Ru(acac)2(CO)2* → Ru(CH3C(O)CHC(CH2)O)(acac)(CO)2* + H*", "values": "as above"}, {"step": "Ru(acac)2(CO)2* → Ru(acac)2(CO)* + CO*", "rev-vdW-DF2": [-1.41, 0.1, 11.3, 11.6, 11.8], "r²SCAN+rVV10": [-1.51, 0.24, 9.8, 10.4, 10.8], "optB88-vdW": [-1.33, 0.02, 12.2, 12.3, 12.4], "RPBE": [-0.73, 0.04, 12.0, 12.2, 12.3], "bonds_at_the_saddle": "Ru–C 2.38 Å", "log10_prefactor": 12.5}, {"step": "Ru(acac)2(CO)2* → Ru(acac)(CO)2* + acac*", "note": "Its top is the highest of several saddles.", "rev-vdW-DF2": [-1.73, 0.7, 5.7, 7.0, 8.0], "r²SCAN+rVV10": [-1.67, 0.76, 5.0, 6.5, 7.6], "optB88-vdW": [-1.52, 0.62, 6.5, 7.7, 8.6], "RPBE": [-0.88, 0.78, 4.8, 6.3, 7.4], "bonds_at_the_saddle": "Ru–O 2.09 Å", "log10_prefactor": 13.2}, {"step": "Ru(acac)2(CO)2* → Ru(acac)2(CO)2(g)", "rev-vdW-DF2": [2.88, 2.88, -10.0, -4.5, -0.7], "r²SCAN+rVV10": [3.7, 3.7, -18.8, -11.7, -6.8], "optB88-vdW": [2.76, 2.76, -8.8, -3.5, 0.2], "RPBE": [-0.52, 0.0, 13.0, 13.1, 13.1], "log10_prefactor": 20.8}], "O2*": [{"step": "O2* → 2 O*", "note": "Its lowest proposed path had no saddle. Any further barrier is the height of a pose on that path over the lowest one.", "rev-vdW-DF2": [-5.12, 0.0, 13.0, 13.1, 13.1], "r²SCAN+rVV10": [-5.59, 0.0, 13.0, 13.1, 13.1], "optB88-vdW": [-5.11, 0.0, 13.0, 13.1, 13.1], "RPBE": [-4.73, 0.0, 13.0, 13.1, 13.1], "log10_prefactor": 13.1}, {"step": "O2* → O2(g)", "rev-vdW-DF2": [1.0, 1.0, 5.8, 7.5, 8.7], "r²SCAN+rVV10": [0.82, 0.82, 7.7, 9.1, 10.1], "optB88-vdW": [1.02, 1.02, 5.5, 7.3, 8.5], "RPBE": [0.36, 0.36, 12.6, 13.1, 13.1], "log10_prefactor": 16.3}], "H2*": [{"step": "H2* → 2 H*", "rev-vdW-DF2": [-0.71, 0.04, 13.0, 13.1, 13.1], "r²SCAN+rVV10": [-0.77, 0.02, 13.0, 13.1, 13.1], "optB88-vdW": [-0.67, 0.05, 13.0, 13.1, 13.1], "RPBE": [-0.66, 0.04, 13.0, 13.1, 13.1], "bonds_at_the_saddle": "H–H 1.18 Å", "log10_prefactor": 13.4}, {"step": "H2* → H2(g)", "values": "as above"}], "acac*": [{"step": "acac* → CH3C(O)CHC(CH2)O* + H*", "rev-vdW-DF2": [-0.54, 0.24, 12.0, 12.2, 12.4], "r²SCAN+rVV10": [-0.72, 0.12, 13.0, 13.1, 13.1], "optB88-vdW": [-0.45, 0.34, 11.0, 11.4, 11.7], "RPBE": [-0.41, 0.34, 11.0, 11.4, 11.7], "bonds_at_the_saddle": "C–H 1.43 Å", "log10_prefactor": 14.4}, {"step": "acac* + O* → CH3C(O)CHC(CH2)O* + OH*", "rev-vdW-DF2": [0.19, 1.3, 1.2, 3.3, 4.8], "r²SCAN+rVV10": [0.09, 1.3, 1.2, 3.3, 4.8], "optB88-vdW": [0.24, 1.4, 0.1, 2.4, 4.0], "RPBE": [0.25, 1.36, 0.6, 2.8, 4.4], "bonds_at_the_saddle": "C–H 1.44 Å, H–O 1.39 Å", "log10_prefactor": 14.8}], "CO*": [{"step": "CO* → CO(g)", "rev-vdW-DF2": [2.03, 2.03, -5.3, -1.7, 0.8], "r²SCAN+rVV10": [2.22, 2.22, -7.3, -3.4, -0.6], "optB88-vdW": [1.99, 1.99, -4.8, -1.3, 1.1], "RPBE": [1.65, 1.65, -1.2, 1.7, 3.7], "log10_prefactor": 16.2}, {"step": "CO* → C* + O*", "rev-vdW-DF2": [-0.25, 2.03, -8.7, -5.1, -2.5], "r²SCAN+rVV10": [-0.44, 2.07, -9.1, -5.4, -2.8], "optB88-vdW": [-0.18, 2.13, -9.8, -5.9, -3.2], "RPBE": [0.21, 2.42, -12.9, -8.5, -5.4], "bonds_at_the_saddle": "C–O 1.77 Å", "log10_prefactor": 12.8}]}, "the_precursor_alone": {"about": "One dose and purge of the precursor on the clean face at 400 °C, in rev-vdW-DF2's simulation.", "gases_given_off_less_taken_up_per_nm2": {"H2(g)": 13, "CO(g)": 11, "Ru(acac)2(CO)2(g)": -1.9}, "left_on_each_nm2": {"C2*": 5.2, "C*": 0.55, "CHC*": 0.12, "CH*": 0.067}, "one_of_its_routes": "Ru(acac)2(CO)2(g) → Ru(s) + 6 CO(g) + 7 H2(g) + 3 C2*", "steps": [{"step": "Ru(acac)2(CO)2(g) → Ru(acac)2(CO)2*", "values": "as above"}, {"step": "Ru(acac)2(CO)2* → Ru(CH3C(O)CHC(CH2)O)(acac)(CO)2* + H*", "values": "as above"}, {"step": "Ru(CH3C(O)CHC(CH2)O)(acac)(CO)2* → Ru(acac)(CO)2* + CH3C(O)CHC(CH2)O*", "values": "as above"}, {"step": "Ru(acac)(CO)2* → Ru(acac)(CO)* + CO*", "values": "as above"}, {"step": "Ru(acac)(CO)* → Ru(acac)* + CO*", "values": "as above"}, {"step": "Ru(acac)* → Ru(CH3C(O)CHC(CH2)O)* + H*", "values": "as above"}, {"step": "Ru(CH3C(O)CHC(CH2)O)* → Ru* + CH3C(O)CHC(CH2)O*", "values": "as above"}, {"step": "CH3C(O)CHC(CH2)O* → CH2C(O)CHC(CH2)O* + H*", "times": "2", "values": "as above"}, {"step": "CH2C(O)CHC(CH2)O* → CH2C(O)CHC(CH)O* + H*", "times": "2", "values": "as above"}, {"step": "CH2C(O)CHC(CH)O* → CH2C(O)CHC(C)O* + H*", "times": "2", "values": "as above"}, {"step": "CH2C(O)CHC(C)O* → CH2C(CH)O* + CCO*", "times": "2", "values": "as above"}, {"step": "CH2C(CH)O* → CH2C(C)O* + H*", "times": "2", "values": "as above"}, {"step": "CH2C(C)O* → CCO* + CH2*", "times": "2", "values": "as above"}, {"step": "CCO* → CO* + C*", "times": "4", "values": "as above"}, {"step": "CO* → CO(g)", "times": "6", "values": "as above"}, {"step": "CH2* → CH* + H*", "times": "2", "values": "as above"}, {"step": "Ru* → Ru(s)", "values": "as above"}, {"step": "CH* + C* → CHC*", "times": "3", "rev-vdW-DF2": [0.3, 1.35, -1.4, 1.1, 2.9], "r²SCAN+rVV10": [0.41, 1.48, -2.8, 0.0, 1.9], "optB88-vdW": [0.32, 1.36, -1.5, 1.1, 2.8], "RPBE": [0.26, 1.31, -0.9, 1.5, 3.2], "bonds_at_the_saddle": "C–C 2.12 Å", "log10_prefactor": 13.0}, {"step": "CHC* → C2* + H*", "times": "3", "rev-vdW-DF2": [0.48, 1.31, 0.7, 2.9, 4.5], "r²SCAN+rVV10": [0.42, 1.31, 0.7, 2.9, 4.5], "optB88-vdW": [0.52, 1.35, 0.3, 2.6, 4.2], "RPBE": [0.55, 1.37, 0.0, 2.4, 4.0], "bonds_at_the_saddle": "C–H 1.60 Å", "log10_prefactor": 14.4}, {"step": "C* + H* → CH*", "rev-vdW-DF2": [-0.05, 0.79, 4.9, 6.4, 7.5], "r²SCAN+rVV10": [0.04, 0.86, 4.2, 5.8, 7.0], "optB88-vdW": [-0.11, 0.79, 5.0, 6.4, 7.5], "RPBE": [-0.12, 0.78, 5.1, 6.6, 7.6], "bonds_at_the_saddle": "C–H 1.62 Å", "log10_prefactor": 13.4}, {"step": "2 H* → H2*, with no saddle by assumption", "times": "7", "values": "as above"}, {"step": "H2* → H2(g)", "times": "7", "values": "as above"}]}, "by_thermodynamics": {"about": "Each reactant's most favourable overall reaction by itself or with the film, whatever its rate, among the calculated solids and this network's gases, by rev-vdW-DF2's free energy at 300 °C.", "Ru(acac)2(CO)2": {"reaction": "Ru(acac)2(CO)2(g) → Ru(s) + 11/2 C(s) + 3 CO2(g) + 7/2 CH4(g)", "electronic energy, and free energy at 200, 300 and 400 °C with each gas at 1 bar, in eV": {"rev-vdW-DF2": [-3.04, -6.67, -7.35, -8.02], "r²SCAN+rVV10": [-2.85, -6.47, -7.16, -7.82], "optB88-vdW": [-2.87, -6.49, -7.18, -7.85], "RPBE": [-3.36, -6.99, -7.67, -8.34]}, "agreement": "The functionals agree on the sign at 300 °C, where they differ by up to 0.51 eV, or 7% of its mean size."}, "O2": {"reaction": "Ru(s) + O2(g) → RuO2(s)", "electronic energy, and free energy at 200, 300 and 400 °C with each gas at 1 bar, in eV": {"rev-vdW-DF2": [-3.52, -2.56, -2.37, -2.18], "r²SCAN+rVV10": [-3.73, -2.77, -2.58, -2.4], "optB88-vdW": [-3.79, -2.83, -2.64, -2.45], "RPBE": [-2.5, -1.54, -1.35, -1.16]}, "agreement": "The functionals agree on the sign at 300 °C, where they differ by up to 1.29 eV, or 58% of its mean size."}, "H2": "none"}, "decomposition_in_the_gas": {"method": "Single points in Gaussian bases in our DFT code, on PBE0-D3(BJ) structures, for the single steps that a search with the learned potential OrbMol-v2 found likeliest. Saddles have transition-state theory's rates, and bonds that break without one a ceiling, from rejoining at every collision. The rates are for 10 Pa of the vapour in 100 Pa of N2, and are forward ones alone, so less is lost where the products rejoin. Surfaces, chains and routes of several steps aren't counted, and can be far faster. Against 5 measured rates of silanes' and aluminium alkyls' eliminations at high pressure, the rates were off by a mean factor of 18.1 in ωB97M-V, 19.8 in PBE0-D3(BJ) and 86.0 in r²SCAN-D4. As free-energy barriers, in ωB97M-V, 8 differences between them of over 0.2 eV (0.68 on average) were 29% off, and 100% had the right sign. So ωB97M-V missed our pass mark (tenfold, with differences under 50% off and 85% right in sign). No transition metal's rate was checked, nor the slowing at low pressure. These rates aren't in the simulation.", "Ru(acac)2(CO)2": {"fastest_at_400_°C": "Ru(acac)2(CO)2 → Ru(acac)2(CO) + CO", "log10 of a ceiling on the calculated channels' forward rate per second at 200, 300 and 400 °C": {"ωB97M-V": [0.8, 3.8, 5.8], "PBE0-D3(BJ)": [-1.2, 2.2, 4.5], "r²SCAN-D4": [-3.8, 0.0, 2.6], "ωB97M(2)": [-1.1, 2.2, 4.6], "CCSD(T)": [-0.4, 2.8, 5.1]}}, "O2": {"fastest_at_400_°C": "O2 → 2 O", "log10 of a ceiling on the calculated channels' forward rate per second at 200, 300 and 400 °C": {"ωB97M-V": [-48.3, -38.7, -32.0], "PBE0-D3(BJ)": [-49.1, -39.4, -32.5], "r²SCAN-D4": [-51.4, -41.2, -34.1], "ωB97M(2)": [-47.9, -38.4, -31.7], "CCSD(T)": [-45.8, -36.6, -30.2]}}, "H2": {"fastest_at_400_°C": "H2 → 2 H", "log10 of a ceiling on the calculated channels' forward rate per second at 200, 300 and 400 °C": {"ωB97M-V": [-39.8, -31.6, -25.8], "PBE0-D3(BJ)": [-38.0, -30.1, -24.5], "r²SCAN-D4": [-39.4, -31.3, -25.6], "ωB97M(2)": [-39.8, -31.6, -25.8], "CCSD(T)": [-40.2, -31.9, -26.1]}}}}, "simulated_growth": {"about": "Simulated every 25 °C. Growth is the metal's atoms a nm² in the last cycle, and counts from 0.15. It's unlimited, as in chemical vapour deposition, if it's over 30 or if a dose of the precursor by itself still deposits over a quarter as much after 200 to 1,900 s of it, on the shared steps, which lack any traps or routes that this cycle's add. That deposit may then still be changing, by tenfold or more. What one reactant deposits otherwise is named at about that share, and etching is a net loss of the metal. Such rates assume an endless supply of gas. Self-limited growth needn't be saturated, since the cycle may clear the residues that stop a reactant by itself. A window is where growth is self-limited, the metal's share of the deposit is within 9 at.% of the film's, the precursor doesn't go on depositing with its residues, and no foreign solid is named. One is named only if it's favoured at the end of every dose (in unlimited growth, of the precursor's), among the elements and the incomplete set of compounds, nearly all binary, that were calculated. The face also has to hold over one atom a nm² of each of its foreign elements, even if only in whole ligands, so a solid may be favoured within a window too. Of several, the one that gains most for each of its atoms is named, though another may be more stable. All four functionals put every checked deposition from a halide, a carbonyl or RuO4 too far uphill, by about half of its enthalpy's mean size, so a lack of growth, or etching, may be false even where they agree.", "doubt": "The precursor's carbon has no sink in the model's main runs, so any that stays shuts the face, and limits the growth by assumption. A lack of deposition by the precursor alone, or a window's upper end, is therefore no sign that it's stable. In the other limit, if its carbon can also become graphite with no barrier, which may be too easy, the precursor alone first goes on depositing at 175 °C in rev-vdW-DF2. Only bare C atoms and chains become graphite, so any other fragments can jam the face, and delay that by over 100 K. RuO2 leaves as fast as its vapour pressure in the model allows at 500 °C in RPBE. That rate is an upper bound, and the pressure can be several powers of ten off, so any etching, onset or end of growth there is unsure. Up to 400 °C the film is etched as RuO4 in only some functionals (350 to 400 °C in RPBE), so that may be their error.", "rev-vdW-DF2": {"outcomes": {"50 to 75 °C": "no growth of Ru, with solid RuO2 favoured", "100 to 650 °C": "self-limited growth"}, "°C": [100, 150, 200, 250, 300, 350, 400], "Ru in a cycle": [0.92, 1.6, 1.7, 1.9, 2.0, 2.0, 2.1], "Ru from the precursor alone, with no sink for its carbon": [0, 0, 0, 0, 0, 0, 0], "Ru from the precursor alone, if its residues can form solids, and its carbon graphite, with no barrier": [0, 0.061, 2.5, 49, 460, 2900, 14000], "still_changing_in_the_last_cycle": "100 °C", "earlier_cycles_that_did_grow_where_the_last_doesn't,_if_ten_or_more": {"75 °C": 61}, "C left in broken ligands by its first dose": [12, 14, 18, 14, 12, 12, 11], "at_75_°C_where_the_cycles_give_no_growth": {"left_on_each_nm2": {"O*": 16, "H*": 5.3, "RuO(acac)*": 1.1, "Ru(CH3C(O)CHC(CH2)O)(acac)*": 0.56}}}, "r²SCAN+rVV10": {"outcomes": {"50 to 100 °C": "no growth of Ru, with solid RuO2 favoured", "125 °C": "self-limited growth, with solid RuO2 favoured", "150 to 650 °C": "self-limited growth"}, "°C": [100, 150, 200, 250, 300, 350, 400], "Ru in a cycle": [0, 1.5, 1.6, 1.9, 2.0, 2.0, 2.0], "Ru from the precursor alone, with no sink for its carbon": [0, 0, 0, 0, 0, 0, 0], "Ru from the precursor alone, if its residues can form solids, and its carbon graphite, with no barrier": [0, 0.011, 0.47, 11, 160, 1400, 8300], "C left in broken ligands by its first dose": [13, 12, 16, 16, 12, 12, 12], "at_100_°C_where_the_cycles_give_no_growth": {"left_on_each_nm2": {"O*": 16, "H*": 9.8, "RuO(acac)*": 2.0}}}, "optB88-vdW": {"outcomes": {"50 to 125 °C": "no growth of Ru, with solid RuO2 favoured", "150 to 650 °C": "self-limited growth"}, "°C": [100, 150, 200, 250, 300, 350, 400], "Ru in a cycle": [0, 1.4, 1.8, 1.9, 1.9, 1.9, 2.0], "Ru from the precursor alone, with no sink for its carbon": [0, 0, 0, 0, 0, 0, 0], "Ru from the precursor alone, if its residues can form solids, and its carbon graphite, with no barrier": [0, 0.21, 8.0, 130, 960, 4900, 22000], "earlier_cycles_that_did_grow_where_the_last_doesn't,_if_ten_or_more": {"100 °C": 11, "125 °C": 21}, "C left in broken ligands by its first dose": [12, 15, 17, 12, 12, 11, 11], "at_125_°C_where_the_cycles_give_no_growth": {"left_on_each_nm2": {"O*": 16, "RuO(acac)*": 1.6, "Ru(CH3C(O)CHC(CH2)O)(acac)*": 0.23, "H*": 0.12}, "most_limiting_step": "H* + O* → OH*, in the dose and purge of H2. Its barrier on the bare face is 1.64 eV. Made ten times faster both ways, it raises the growth a few cycles later from 0.031 to 0.93, the most of 27 tried that pile up no residue. Over the last 20 of 200 more cycles the mean growth is 0.65 with that haste, and 0.031 without."}}, "RPBE": {"outcomes": {"50 to 150 °C": "no growth of Ru, with solid RuO2 favoured", "175 to 325 °C": "no growth of Ru", "350 to 650 °C": "etching"}, "°C": [100, 150, 200, 250, 300, 350, 400], "Ru in a cycle": [0, 0, 0, 0, 0, -0.17, -1.1], "Ru from the precursor alone, with no sink for its carbon": [0, 0, 0, 0, 0, 0, 0], "Ru from the precursor alone, if its residues can form solids, and its carbon graphite, with no barrier": [0, 0, 0, 0, 0, 0, 0], "C left in broken ligands by its first dose": [0, 0, 0, 0, 0, 0, 0], "at_325_°C_where_the_cycles_give_no_growth": {"left_on_each_nm2": {"O*": 3.6}}}, "rev-vdW-DF2, if every adsorbate crowds every other": {"50 to 175 °C": "no growth of Ru, with solid RuO2 favoured", "200 to 275 °C": "no growth of Ru, with solid C favoured", "300 °C": "self-limited growth, with solid C favoured", "325 to 650 °C": "self-limited growth"}}, "one_simulated_cycle": {"about": "Cycle 3 of rev-vdW-DF2's simulation at 250 °C, on each nm². Only the largest amounts are given.", "doses": [{"dose": "Ru(acac)2(CO)2", "gases_given_off_less_taken_up": {"H2(g)": 11, "CO(g)": 9.0, "Ru(acac)2(CO)2(g)": -1.9}, "left_after_its_purge": {"O*": 3.9, "CCO*": 2.4, "CHC*": 2.4, "CH*": 2.0, "C2*": 1.0, "C*": 0.26}}, {"dose": "O2", "gases_given_off_less_taken_up": {"O2(g)": -19, "CO2(g)": 14, "H2(g)": 2.2, "H2O(g)": 0.035}, "left_after_its_purge": {"O*": 16}}, {"dose": "H2", "gases_given_off_less_taken_up": {"H2(g)": -12, "H2O(g)": 12}, "left_after_its_purge": {"O*": 3.9}}]}, "simulated_window_up_to_400_°C": {"rev-vdW-DF2": "100 to 400 °C", "r²SCAN+rVV10": "150 to 400 °C", "optB88-vdW": "150 to 400 °C", "RPBE": "none", "agreement": "The functionals disagree on whether there is one.", "rev-vdW-DF2, if every adsorbate crowds every other": "325 to 400 °C", "what the precursor's own deposition leaves of each window if its carbon can also become graphite with no barrier": {"rev-vdW-DF2": "100 to 150 °C", "r²SCAN+rVV10": "150 to 175 °C", "optB88-vdW": "150 °C"}, "caveat": "Within rev-vdW-DF2's window, a long dose of the precursor by itself favours solid C. It might go on decomposing on that solid, which the model can't show, so a real window may end far lower.", "solids_within_a_cycle": "At 250 °C rev-vdW-DF2 favours solid C after Ru(acac)2(CO)2, by 0.87 eV an atom; and RuO2 after O2, by 0.72 eV an atom. The model keeps such atoms on top, for another dose to remove, so a real film may be less pure, or that solid.", "self-limited growth, without the window's other conditions": {"rev-vdW-DF2": "100 to 400 °C", "r²SCAN+rVV10": "125 to 400 °C", "optB88-vdW": "150 to 400 °C", "RPBE": "none"}}}